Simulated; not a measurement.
{"formula": "SrTiO3", "space_group": "I4/mcm", "property": "point defect", "of": {"defect": "Sr on Ti's site"}, "method": {"name": "HSE06 supercell at one k-point, with the atoms held where r²SCAN left them after a search in PBEsol, and corrected for its size", "program": "VASP 6.6.1, with our DFT code for the band gap and the permittivities, and pydefect 0.10.1 for the correction", "known_error": "This sort of defect wasn't checked systematically, but donors' levels deeper than 0.1 eV were 0.3 eV from measured ones on average, and anion vacancies' 0.5 eV."}, "notes": ["Charges from +2 to −2 were calculated, in a supercell of 60 atoms whose images lie 9.6 Å apart. There, at one mean-value k-point, away from Γ, VASP relaxed 14 defect structures with PBEsol, and then, with r²SCAN, the best at each charge that the defect held. A relaxation stops, often at its first step in the second functional, once it is predicted to gain under 4 meV more in the first or 8 meV in the second, and that gain is counted. One that runs out of steps may have up to 50 meV left. The size correction (after Kumagai and Oba) uses a static permittivity taken as over 200. In our DFT code's perturbation theory with r²SCAN a polar vibration is imaginary, at 88i cm⁻¹, so the crystal has no static permittivity of its own, and that vibration is taken as real and very soft.", "VASP then ran HSE06 on six of the defect's structures and on the perfect cell, with the atoms held. Those are the states that were stable in r²SCAN or might become so, and the hybrid hasn't tested any other charge. The valence-band top is the perfect cell's highest level, moved by r²SCAN's step from its k-point to the true top, and the gap of 3.4 eV is HSE06's by our DFT code.", "This Sr has no valence electron left to give once the defect's charge is −2, so at +2 the further holes are on the host's atoms, some of which may have formed a new bond. Only the nearest neighbours are listed, so longer bonds may be left out.", "In such a compound of Ti, HSE06's gap may be too wide as well as too narrow, and the levels' depths err with it.", "The remaining notes are on the crystal's structure and ground state.", "The gap in r²SCAN is typically 20 to 30% too narrow, by our tests."], "caution": "Some of these results are doubtful; see the notes after them.", "values": {"host_band_gap_eV": 3.39, "stable_charges": [2, -2], "transition_levels": [{"charges": "+2/-2", "above_valence_band_eV": 1.05, "below_conduction_band_eV": 2.33}]}, "structure": {"cell": {"a": 5.518, "c": 7.827}, "sites": [["Sr", "4b", 0, 0.5, 0.25], ["Ti", "4c", 0, 0, 0], ["O", "4a", 0, 0, 0.25], ["O", "8h", 0.2333, 0.7333, 0]], "relaxed_in": "r²SCAN", "starting_structure": "a calculated one from the Materials Project"}, "ground_state": {"method": "r²SCAN", "program": "our DFT code", "energy_above_hull_meV_per_atom": 0, "magnetic_order": "none"}, "notes_on_the_results": {"notes": ["By its imaginary polar vibration the perfect crystal would distort at 0 K, and these numbers are for the undistorted form.", "As the Fermi level rises through the gap, the defect's charge goes from +2 to −2. (+2/−2) lies 1.05 eV above the valence-band top and 2.33 eV below the conduction-band bottom. It takes more than one electron at once (negative U), and there the charge +1 lies 0.34 eV higher, 0 lies 1.34 eV higher and −1 lies 0.39 eV higher.", "Counting from the valence-band top, the study from r²SCAN's energies, in the same gap, has (+2/−2) unsettled at 0.95 eV. Not all of that study's levels are settled.", "At a charge of −2, it has 6 O at 2.24 Å, where Ti had 6 O at 1.96 Å. At a charge of +2, it has 6 O at 2.24 to 2.43 Å, where Ti had 6 O at 1.96 Å, and lies 0.5 Å off the site, and 2 O atoms have moved 1.1 to 1.2 Å away from the defect's site.", "At a charge of +2, HSE06 leaves a force of 0.8 eV/Å, net of any in the perfect cell, on an atom, so that state might gain up to some tenths of an eV by relaxing.", "At a charge of +2 at least one starting structure didn't settle, or rearranged the whole cell, and is left out."]}, "run_times": {"this_property": ["Our DFT code, r²SCAN single point, 2 runs (10 atoms): 5 s (75 k-points) and 8 s (7×7×7 k-mesh) on 4 vCPUs (AMD EPYC).", "Our DFT code, HSE06 single point with band energies (10 atoms, 75 k-points, bands at 3 k-points): 20 s on 16 vCPUs (AMD EPYC).", "Our DFT code, r²SCAN single point with band energies (10 atoms, 6×6×6 k-mesh, bands at 4 k-points): 7 s on 4 vCPUs (AMD EPYC).", "Our DFT code, r²SCAN DFPT Γ-point phonons, permittivity and Born charges with their ground state (10 atoms, 5×5×5 k-mesh, further k-points of its own for the field's response): 16 s on 16 vCPUs (AMD EPYC).", "pydefect, finite-size charge corrections, 27 runs: 2 to 4 s each on 4 vCPUs (AMD EPYC), summing to 75 s.", "Its runs, timed or not, include those on the perfect crystal, and the semilocal search for the defect's structures."]}}